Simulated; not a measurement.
{"formula": "C12H12Cl4CuN2", "space_group": "P-1", "property": "band gap", "method": {"name": "HSE06, without phonons or spin–orbit coupling", "program": "dft", "known_error": "In our tests on 44 magnetic insulators of 3d metals, HSE06 missed the measured gap, mostly an edge of absorption, by 0.7 eV on average, and was usually too wide."}, "notes": ["Whether the gap is direct is judged in the zone of the magnetic cell, which is twice as large as the crystal's primitive cell and folds its bands.", "The remaining notes are on the crystal's structure and ground state.", "r²SCAN binds monovalent Cu in halides too weakly against divalent Cu and the metal, by 0.3 to 0.5 eV for each Cu atom in our tests against measurement. So it makes the real CuCl, CuBr and CuI unstable, and halides with less Cu too stable.", "r²SCAN+rVV10 can choose the wrong magnetic order, or give one to a crystal that really has none."], "structure": {"cell": {"a": 6.703, "b": 7.12, "c": 8.047, "alpha": 70.63, "beta": 73.48, "gamma": 78.43}, "sites": [["N", "2i", 0.2149, 0.5368, 0.7279], ["H", "2i", 0.1251, 0.7196, 0.4947], ["H", "2i", 0.1587, 0.6491, 0.7896], ["H", "2i", 0.2593, 0.4561, 0.3352], ["H", "2i", 0.3136, 0.3517, 0.9547], ["H", "2i", 0.4261, 0.1352, 0.3299], ["H", "2i", 0.4601, 0.0733, 0.8167], ["Cu", "1a", 0, 0, 0], ["C", "2i", 0.1967, 0.5719, 0.5582], ["C", "2i", 0.272, 0.4245, 0.4734], ["C", "2i", 0.3055, 0.3624, 0.8198], ["C", "2i", 0.3679, 0.2391, 0.5633], ["C", "2i", 0.3836, 0.2103, 0.7409], ["C", "2i", 0.4498, 0.0908, 0.4663], ["Cl", "2i", 0.0755, 0.0576, 0.2372], ["Cl", "2i", 0.2404, 0.723, 0.0262]], "relaxed_in": "r²SCAN+rVV10", "starting_structure": "a measured one from the Crystallography Open Database"}, "values": {"band_gap_eV": 2.39, "gap_type": "indirect, but nearly direct", "least_direct_gap_eV": 2.41, "sizes_of_the_largest_moments_within_atomic_spheres_μB": {"Cu": 0.63}}, "ground_state": {"method": "r²SCAN+rVV10", "program": "dft", "energy_above_hull_meV_per_atom": 183, "band_gap_eV": 1.3, "magnetic_order": "antiferromagnetic"}, "run_times": {"this_property": ["HSE06 single point with band energies (62 atoms, 12 k-points, bands at 6 k-points, spin-polarised): 64 s on 32 vCPUs (AMD EPYC)."]}}